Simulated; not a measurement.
{"formula": "Tl2GeF6", "space_group": "P-3m1", "property": "band gap", "method": {"name": "HSE06, without phonons or spin–orbit coupling, but for the values that name the coupling", "program": "dft", "known_error": "In our tests on ten halides of Tl or Pb, HSE06 without spin–orbit coupling missed the measured gap by 0.3 eV on average, either way."}, "notes": ["HSE06's band edges were sought on its k-mesh, at points where the ground state's bands lie at or near their edges, and where its own levels pointed to a narrower gap. So a place that symmetry doesn't fix is usually taken from those bands, and is only rough.", "The change that spin–orbit coupling makes to the gap is from HSE06 made self-consistent with it.", "In our tests on five halides of Tl or Pb, HSE06's gap with the coupling was 0.4 to 1.0 eV narrower than the measured one.", "Coordinates of k are in the reciprocal axes of the conventional cell."], "values": {"band_gap_eV": 6.02, "gap_type": "indirect", "valence_top_at": "near k = (0.03, 0.44, 0.22)", "conduction_bottom_at": "K", "least_direct_gap_eV": 6.05, "least_direct_gap_at": "K", "band_gap_with_spin_orbit_eV": 5.8, "gap_type_with_spin_orbit": "indirect, but nearly direct", "least_direct_gap_with_spin_orbit_eV": 5.83}, "structure": {"cell": {"a": 5.843, "c": 4.83}, "sites": [["Tl", "2d", "1/3", "2/3", 0.3003], ["Ge", "1a", 0, 0, 0], ["F", "6i", 0.1476, 0.8524, 0.7889]], "relaxed_in": "r²SCAN", "starting_structure": "a calculated one from the Materials Project"}, "ground_state": {"method": "r²SCAN", "program": "dft", "energy_above_hull_meV_per_atom": 0, "band_gap_eV": 5.31, "band_gap_with_spin_orbit_eV": 5.08, "magnetic_order": "none"}, "run_times": {"this_property": ["HSE06 single point with band energies, 2 runs (9 atoms): 9 s (36 k-points, bands at 1 k-point) and 18 s (48 k-points, bands at 3 k-points) on 16 vCPUs.", "HSE06+SOC single point with band energies (9 atoms, 36 k-points, bands at 1 k-point): 28 s on 16 vCPUs (AMD EPYC 9R45).", "Together these used 15 vCPU-minutes."]}}